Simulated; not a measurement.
{"material": "amorphous SiO₂/largely crystalline HfO₂ with an oxide layer of Lu, at 3.6×10¹⁴ cations/cm²", "family": "thinner and thicker dipole layers between amorphous silica and largely crystalline hafnia", "design": {"dopant": "Lu", "codopant": null, "share": 50, "cations": 4}, "added_cations_1e14_per_cm2": {"Lu": 3.63}, "method": "Learned potentials made this structure. NEP89 quenched the two films, and PET-MAD relaxed them, and then, with every mass set to 25 u, melted the middle of the stack at 5000 K, held it at 3200 K for 4.5 ps, cooled it to 1400 K in 9 ps and then to 100 K, and relaxed it. r²SCAN at 500 eV (PAW, Γ point, dipole correction) then relaxed it for up to 12 steps, towards 0.12 eV/Å. Atoms tagged 0 stayed where the potentials put them, and those tagged 2 moved as one body. The undoped stacks' and crystalline oxides' values were calculated beforehand in the DFT code, with the same PAW files. A threshold shift is the vacuum step of a blank, which is the same stack with a layer of HfO₂, less this stack's. The blank's layer has as many cations as this one. What HSE06 adds to the blank is taken from a blank with eight. No cell was tested for whether bonds still join the silica to the hafnia.", "check_against_measurements": "At this dose the method failed its check. With La, Al and Y, mean shifts from the blank were 0.165 V off, where predicting no shift gives 0.166, though the three came out in the measured order. From the stack with no layer, which wasn't the check's zero, they were 0.05 V off. The measured values were interpolated or scaled from other doses, and the other elements and quantities are unchecked at this one. No measured shift was compared for Lu.", "limits": "There is no silicon channel, gate metal or fixed charge, and the layer was put at the interface by hand. The potentials have no explicit long-range electrostatics. PET-MAD's energies favour large dipoles more than r²SCAN's do, so it probably exaggerates differences between layers. The slab's free faces can set its gap. The melt's height is fixed by an assumed volume for each oxide, which the added thickness mostly repeats.", "note": "This is one small glass. Its step scatters from glass to glass by 0.6 to 1.2 V, depending on the layer, so only the mean of many is a prediction. A state's shares are as the DFT code divides it among the atoms, and another division would give other shares.", "zero_of_the_shifts": "The blank only adds HfO₂ to HfO₂, which should shift nothing, yet its vacuum step lies 0.21 ± 0.05 V from that of the stack with no layer, for an unknown cause. So the zero of these shifts is unsure by about that much, and those from the blank were mostly more negative than the measured ones. This layer's mean shift is negative from the blank and positive from the stack with no layer, so the calculation doesn't show which way it moves a threshold.", "threshold_shift_of_all_cells_V": {"mean": -0.047, "standard_error": 0.087, "cells": 128, "mean_from_the_stack_with_no_layer": 0.166}, "r2SCAN": {"vacuum_step_hafnia_less_silica_eV": -3.045, "slab_gap_eV": 3.485, "highest_filled_state_shares": {"Si": 0.02, "O": 0.94, "Hf": 0.01, "Lu": 0.03}, "lowest_empty_state_shares": {"Si": 0.0, "O": 0.39, "Hf": 0.61, "Lu": 0.0}, "threshold_shift_V": 0.829, "largest_force_left_eV_per_angstrom": 0.113, "dopants": {"Lu": {"effective_coordination_number": 4.86, "oxygen_bond_angstrom": 2.188, "share_of_its_oxygens_on_Si": 0.79, "share_of_its_oxygens_on_Hf": 0.47}}, "Si_O_Si_bridges": 38, "oxygens_on_one_Si": 21, "O_O_bonds": 0}, "structure_from_the_learned_potentials": {"cell_angstrom": [10.5, 10.5, 28.0], "elements": "Si O Si Si Si O O Si O O Si O O O O O Si O Si O O O O Si O Si Si O O O O Si O O O Si Si Si O O O Si Si Si Si O Si O O O O O O Si O O Si O O O O O O O O O Si O O Si O O Hf Hf O O O O Hf O Hf O O O O O O O Hf O O O O Hf Hf O O O Hf Hf O O Hf Hf O O O Hf O O O O O O O Hf Hf O Hf O O O O O O O O Hf O Hf O Hf Hf O O Hf O Hf O Hf O Hf Hf O Lu O O O O Lu Lu O O Lu", "tags": "0001010000011000011101010110001101000011101101101010110000110100111010112122212111221112112122221221222122112211222122111122111212112112212211111111111111", "positions_angstrom": [[4.517, 4.554, 6.294], [3.075, 4.313, 6.988], [4.161, 9.939, 6.312], [7.996, 6.802, 11.969], [8.043, 7.101, 6.377], [1.152, 3.268, 15.192], [4.951, 3.144, 5.638], [3.866, 0.668, 8.792], [1.1, 3.578, 8.654], [8.564, 9.489, 8.743], [5.426, 1.963, 6.655], [10.188, 9.749, 10.86], [0.795, 8.086, 15.287], [9.339, 2.092, 8.383], [1.422, 2.11, 6.547], [8.844, 5.83, 5.781], [1.598, 0.598, 7.128], [6.441, 6.44, 12.01], [2.27, 4.292, 14.607], [7.522, 9.851, 11.22], [9.036, 8.365, 6.439], [3.571, 4.633, 15.468], [6.899, 2.22, 7.22], [6.868, 4.27, 17.92], [2.257, 0.732, 8.606], [5.043, 6.368, 11.17], [8.713, 9.21, 10.351], [7.51, 6.721, 7.875], [4.508, 1.939, 8.009], [8.569, 0.456, 6.486], [0.476, 8.087, 12.69], [0.305, 9.653, 12.402], [5.689, 4.797, 7.401], [2.906, 3.445, 13.336], [2.621, 10.382, 6.092], [6.006, 6.187, 8.174], [9.541, 4.578, 6.496], [8.461, 1.982, 7.001], [5.004, 2.355, 12.073], [5.604, 6.024, 9.695], [8.57, 7.558, 10.66], [9.264, 9.726, 7.276], [4.393, 3.77, 12.7], [2.144, 7.154, 15.237], [1.624, 3.633, 7.101], [2.98, 2.024, 16.762], [6.461, 2.66, 12.831], [5.227, 0.574, 5.84], [4.242, 5.048, 11.742], [0.638, 4.596, 6.237], [8.967, 5.45, 12.335], [5.017, 7.252, 7.453], [9.595, 10.43, 13.273], [4.47, 8.783, 14.92], [9.304, 4.631, 8.13], [4.519, 5.859, 5.303], [5.155, 7.275, 5.826], [0.322, 10.137, 7.32], [4.166, 7.686, 11.268], [3.394, 9.91, 15.493], [6.736, 7.377, 5.442], [7.188, 1.483, 13.65], [4.384, 8.617, 5.405], [4.37, 9.854, 7.951], [1.779, 10.388, 12.731], [9.809, 3.584, 10.623], [9.009, 3.769, 12.035], [8.979, 3.137, 5.98], [3.445, 7.625, 14.402], [10.008, 3.449, 9.015], [4.144, 0.366, 10.333], [10.087, 5.584, 15.741], [3.726, 3.025, 21.176], [1.803, 6.236, 18.586], [8.97, 1.614, 20.691], [3.729, 1.653, 22.651], [1.979, 4.143, 20.874], [9.341, 10.292, 17.836], [0.228, 3.028, 21.172], [7.344, 2.966, 19.026], [5.513, 1.452, 18.596], [1.688, 5.822, 14.326], [5.475, 1.614, 20.69], [3.724, 6.913, 22.622], [0.306, 0.419, 15.573], [0.321, 7.9, 18.765], [5.252, 8.257, 16.283], [1.982, 9.4, 20.862], [5.406, 6.725, 18.595], [9.153, 2.359, 16.587], [7.227, 4.473, 22.695], [5.192, 9.406, 13.611], [3.724, 4.471, 22.697], [0.23, 8.283, 21.143], [5.475, 5.621, 22.26], [8.975, 4.14, 20.88], [8.312, 4.729, 17.297], [3.733, 9.709, 22.681], [8.98, 0.358, 22.268], [0.169, 9.071, 17.01], [5.475, 4.141, 20.885], [0.229, 4.473, 22.689], [7.23, 8.28, 21.147], [9.154, 1.344, 14.704], [0.226, 6.913, 22.614], [5.472, 6.868, 20.668], [3.75, 2.831, 19.074], [8.789, 6.528, 18.465], [5.484, 9.398, 20.865], [1.979, 6.873, 20.664], [8.204, 7.703, 13.328], [5.688, 5.318, 17.178], [7.224, 1.655, 22.652], [0.231, 9.71, 22.681], [0.229, 1.654, 22.642], [7.392, 9.523, 17.26], [3.731, 8.28, 21.144], [7.224, 6.913, 22.623], [3.909, 4.055, 17.305], [3.879, 8.1, 18.979], [0.283, 2.416, 18.877], [5.713, 3.868, 13.71], [8.971, 6.869, 20.665], [7.234, 9.71, 22.686], [1.845, 4.464, 17.525], [10.421, 5.365, 18.636], [7.258, 0.43, 18.789], [1.978, 5.621, 22.253], [3.738, 5.524, 18.797], [7.224, 3.027, 21.178], [9.52, 2.961, 13.343], [8.928, 1.621, 18.514], [8.977, 5.621, 22.255], [1.762, 10.135, 17.751], [7.06, 8.066, 18.846], [5.482, 0.359, 22.269], [1.983, 1.616, 20.689], [10.376, 4.116, 16.849], [8.979, 9.398, 20.863], [1.982, 0.359, 22.267], [7.932, 10.303, 15.479], [2.177, 1.533, 18.535], [3.742, 9.481, 17.538], [5.493, 10.496, 17.198], [3.703, 9.602, 11.841], [7.475, 3.326, 11.755], [7.03, 5.489, 19.139], [3.802, 0.34, 19.011], [5.788, 3.018, 17.303], [7.362, 9.751, 13.269], [2.099, 1.111, 14.911], [2.451, 7.202, 16.856], [8.821, 7.92, 16.95], [10.025, 6.767, 14.0]]}, "structure_after_r2SCAN": {"cell_angstrom": [10.5, 10.5, 28.0], "elements": "Si O Si Si Si O O Si O O Si O O O O O Si O Si O O O O Si O Si Si O O O O Si O O O Si Si Si O O O Si Si Si Si O Si O O O O O O Si O O Si O O O O O O O O O Si O O Si O O Hf Hf O O O O Hf O Hf O O O O O O O Hf O O O O Hf Hf O O O Hf Hf O O Hf Hf O O O Hf O O O O O O O Hf Hf O Hf O O O O O O O O Hf O Hf O Hf Hf O O Hf O Hf O Hf O Hf Hf O Lu O O O O Lu Lu O O Lu", "tags": "0001010000011000011101010110001101000011101101101010110000110100111010112122212111221112112122221221222122112211222122111122111212112112212211111111111111", "positions_angstrom": [[4.517, 4.554, 6.294], [3.075, 4.313, 6.988], [4.161, 9.939, 6.312], [8.058, 7.014, 11.96], [8.043, 7.101, 6.377], [1.252, 3.75, 15.091], [4.951, 3.144, 5.638], [3.866, 0.668, 8.792], [1.1, 3.578, 8.654], [8.564, 9.489, 8.743], [5.426, 1.963, 6.655], [10.27, 10.01, 10.758], [0.995, 8.554, 15.079], [9.339, 2.092, 8.383], [1.422, 2.11, 6.547], [8.844, 5.83, 5.781], [1.598, 0.598, 7.128], [6.519, 6.607, 11.988], [2.375, 4.704, 14.43], [7.635, 10.076, 11.188], [9.036, 8.365, 6.439], [3.69, 5.151, 15.217], [6.899, 2.22, 7.22], [7.112, 4.819, 17.631], [2.257, 0.732, 8.606], [5.126, 6.496, 11.141], [8.801, 9.386, 10.331], [7.51, 6.721, 7.875], [4.508, 1.939, 8.009], [8.569, 0.456, 6.486], [0.652, 8.426, 12.555], [0.42, 9.993, 12.281], [5.689, 4.797, 7.401], [2.99, 3.608, 13.32], [2.621, 10.382, 6.092], [6.006, 6.187, 8.174], [9.541, 4.578, 6.496], [8.461, 1.982, 7.001], [5.107, 2.564, 11.995], [5.651, 6.015, 9.706], [8.677, 7.757, 10.681], [9.264, 9.726, 7.276], [4.478, 3.939, 12.666], [2.266, 7.524, 15.029], [1.624, 3.633, 7.101], [3.28, 2.509, 16.481], [6.554, 2.894, 12.765], [5.227, 0.574, 5.84], [4.276, 5.25, 11.791], [0.638, 4.596, 6.237], [9.076, 5.697, 12.304], [5.017, 7.252, 7.453], [9.728, 10.724, 13.18], [4.609, 9.135, 14.794], [9.304, 4.631, 8.13], [4.519, 5.859, 5.303], [5.155, 7.275, 5.826], [0.322, 10.137, 7.32], [4.264, 7.817, 11.173], [3.598, 10.359, 15.281], [6.736, 7.377, 5.442], [7.334, 1.75, 13.556], [4.384, 8.617, 5.405], [4.37, 9.854, 7.951], [1.864, 10.761, 12.639], [9.862, 3.694, 10.607], [9.085, 4.038, 11.977], [8.979, 3.137, 5.98], [3.561, 8.04, 14.199], [10.008, 3.449, 9.015], [4.184, 0.438, 10.337], [10.506, 6.205, 15.778], [3.976, 3.62, 20.912], [2.028, 6.707, 18.385], [9.219, 2.209, 20.426], [3.978, 2.247, 22.386], [2.229, 4.738, 20.61], [9.59, 10.81, 17.692], [0.477, 3.623, 20.907], [7.581, 3.536, 18.768], [5.744, 2.007, 18.344], [1.818, 6.215, 14.032], [5.725, 2.209, 20.426], [3.974, 7.507, 22.357], [0.543, 0.877, 15.394], [0.569, 8.4, 18.51], [5.309, 8.635, 16.206], [2.231, 9.994, 20.598], [5.627, 7.297, 18.273], [9.348, 2.834, 16.393], [7.477, 5.068, 22.43], [5.381, 9.664, 13.49], [3.973, 5.065, 22.432], [0.48, 8.878, 20.878], [5.725, 6.216, 21.996], [9.225, 4.735, 20.615], [8.569, 5.254, 17.018], [3.982, 10.304, 22.416], [9.229, 0.953, 22.004], [0.405, 9.616, 16.764], [5.724, 4.735, 20.62], [0.479, 5.068, 22.425], [7.479, 8.874, 20.882], [9.325, 1.71, 14.581], [0.476, 7.507, 22.35], [5.722, 7.462, 20.404], [4.025, 3.401, 18.805], [9.076, 7.042, 18.214], [5.734, 9.992, 20.601], [2.229, 7.467, 20.4], [8.276, 7.943, 13.298], [5.934, 5.856, 16.87], [7.474, 2.25, 22.387], [0.481, 10.305, 22.416], [0.478, 2.249, 22.377], [7.668, 10.053, 17.172], [3.981, 8.875, 20.88], [7.474, 7.508, 22.358], [4.174, 4.598, 17.035], [4.097, 8.663, 18.739], [0.502, 2.989, 18.613], [5.77, 4.028, 13.702], [9.221, 7.464, 20.401], [7.483, 10.304, 22.421], [2.107, 4.86, 17.418], [10.661, 5.835, 18.524], [7.485, 0.995, 18.633], [2.228, 6.216, 21.989], [4.014, 6.073, 18.534], [7.474, 3.621, 20.913], [9.658, 3.263, 13.271], [9.152, 2.148, 18.302], [9.226, 6.215, 21.991], [1.976, 10.707, 17.554], [7.32, 8.6, 18.644], [5.732, 0.953, 22.005], [2.232, 2.211, 20.424], [10.623, 4.575, 16.722], [9.229, 9.992, 20.599], [2.232, 0.953, 22.002], [8.156, 10.684, 15.358], [2.417, 2.142, 18.253], [3.952, 10.069, 17.348], [5.756, 10.98, 17.007], [3.731, 9.674, 11.833], [7.536, 3.644, 11.728], [7.256, 6.053, 18.834], [4.029, 0.937, 18.788], [6.044, 3.552, 17.026], [7.524, 10.033, 13.217], [2.322, 1.556, 14.601], [2.622, 7.547, 16.622], [9.071, 8.46, 16.746], [10.178, 7.153, 13.887]]}, "run_times": ["melt and quench of 2 cells with the learned potential PET-MAD, 64 runs (154 atoms): 1,735 to 4,875 s each on 4 vCPUs (AMD EPYC, Intel Xeon).", "r²SCAN relaxation, 128 runs (154 atoms): 93 to 988 s each on 16 vCPUs (AMD EPYC, Intel Xeon).", "HSE06 single point, 4 runs (154 atoms): 385 to 633 s each on 16 vCPUs (AMD EPYC, Intel Xeon)."]}